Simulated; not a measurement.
{"formula": "MnONH", "space_group": "R3m", "property": "relaxed structure and formation energy", "method": {"name": "r²SCAN+rVV10", "program": "dft", "known_error": "On layered crystals in our tests, it missed measured formation enthalpies by 0.08 eV per atom and volumes by 1.9% on average. Its competing phases and elements may have used any of our builds. Put on one zero, their energies agreed within 0.13 meV per atom in nine of ten, but about one magnetic run in fifty ended in another state."}, "notes": ["A learned potential took the relaxation's first steps, and DFT finished it. No distortion of lower symmetry was looked for, except any that an order of spins or orbitals brings, so the crystal may be unstable against one.", "The hull is built from a list of measured and predicted phases of these elements, in the same method. Most of those were relaxed by a learned potential and then loosely by DFT, which in a few left the potential's cell as it was.", "In our tests the cohesive energies of 22 transition metals missed by 0.4 eV per atom on average, and a compound carries its elements' errors in proportion.", "The formation energy leaves out zero-point energy, which matters with so much hydrogen, and in our tests those of compounds rich in N–H bonds lay 0.06 to 0.19 eV per atom below their measured enthalpies.", "Our list of phases has no other structure of this formula, so none was compared.", "Its gap is called direct or indirect in the zone of the magnetic cell, which is twice as large as the crystal's primitive cell and folds its bands.", "Without a U, the gap in r²SCAN+rVV10 of a compound with moments on an open d shell can be several times too narrow.", "r²SCAN+rVV10 can choose the wrong magnetic order, or give one to a crystal that really has none."], "values": {"formation_energy_eV_per_atom": -1.084, "energy_above_hull_meV_per_atom": 55, "cohesive_energy_eV_per_atom": 4.44, "band_gap_eV": 1.98, "gap_is_direct": false, "least_direct_gap_eV": 2.13, "density_g_per_cm3": 4.12, "volume_Å3_per_atom": 8.67, "magnetic_order": "antiferromagnetic", "kind_of_order_is_decided_in_this_method": true, "net_moment_μB_per_formula_unit": 0.0, "dimensions_of_bonding": 2, "is_polar": true, "nearest_neighbours_Å": {"N–H": 1.03, "O–H": 1.81, "Mn–N": 1.93}, "neighbours": {"Mn": "3 N at 1.93 Å and 3 O at 1.94 Å [MnN₃O₃ octahedron, angles 84 to 97°]", "O": "1 H at 1.81 Å (bonded to another atom) and 3 Mn at 1.94 Å", "N": "1 H at 1.03 Å and 3 Mn at 1.93 Å", "H": "1 N at 1.03 Å, facing 1 O at 1.81 Å (N–H···O 180°)"}, "shortest_distances_of_other_pairs_Å": {"Mn–Mn": 2.88}, "lowest_mixture_of_other_formulas": [{"formula": "Mn3O4", "space_group": "I4_1/amd", "share_of_atoms": 0.438, "formation_energy_eV_per_atom": -2.125}, {"formula": "NH3", "space_group": "P2_13", "share_of_atoms": 0.333, "formation_energy_eV_per_atom": -0.365, "structure_is_from": "the Materials Project"}, {"formula": "MnN", "space_group": "Fm-3m", "share_of_atoms": 0.125, "formation_energy_eV_per_atom": -0.664, "structure_is_from": "the Materials Project"}, {"formula": "N2", "space_group": "P4_2/mnm", "share_of_atoms": 0.104, "formation_energy_eV_per_atom": -0.047, "structure_is_from": "the Materials Project"}], "energy_above_that_mixture_meV_per_atom": 55}, "structure": {"cell": {"a": 2.884, "c": 14.441}, "sites": [["Mn", "3a", 0, 0, 0], ["O", "3a", 0, 0, 0.4022], ["N", "3a", 0, 0, 0.5989], ["H", "3a", 0, 0, 0.5272]], "relaxed_in": "r²SCAN+rVV10", "before_relaxation": {"source": "a calculated one from the Alexandria database", "space_group": "R3m", "cell": {"a": 2.961, "c": 14.631}, "sites": [["Mn", "3a", 0, 0, 0], ["O", "3a", 0, 0, 0.4022], ["N", "3a", 0, 0, 0.5993], ["H", "3a", 0, 0, 0.528]]}}, "notes_on_the_results": {"notes": ["Through its 3 O and 3 N, Mn shares edges with 6 Mn.", "The strongest bonds, judged by their lengths, form layers, and the shortest contact between those is O–H at 1.81 Å. Between atoms other than H it is O–N at 2.84 Å.", "The formation energy is relative to antiferromagnetic δ-Mn (lower in r²SCAN+rVV10 than its usual form), O₂ molecules, N₂ molecules and H₂ molecules.", "The relaxed crystal is itself among the listed phases, one from Alexandria."]}, "run_times": {"relaxation_and_ground_state": ["The learned potential PET-OMat, first guess at the structure, which DFT may not use (4 atoms): 13 s on 4 vCPUs (AMD EPYC).", "r²SCAN+rVV10 single point, 12 runs: from 6 s (4 atoms, 196 k-points, light settings) to 17 s (16 atoms, 64 k-points, spin-polarised, light settings) on 4 vCPUs (Intel Xeon), summing to 1.9 min.", "r²SCAN+rVV10 relaxation (4 atoms, 256 k-points, spin-polarised, 9 steps): 15 s on 4 vCPUs (Intel Xeon).", "r²SCAN+rVV10 relaxation, 5 runs (spin-polarised): from 6 s (4 atoms, 1,323 k-points, 5 steps) to 22 s (16 atoms, 400 k-points, 2 steps) on 16 vCPUs (Intel Xeon), summing to 66 s.", "r²SCAN+rVV10 single point with band energies, 2 runs (8 atoms, 800 k-points, spin-polarised): 11 s (bands at 23 k-points) and 12 s (bands at 88 k-points) on 16 vCPUs (Intel Xeon).", "Together these used 33 vCPU-minutes."]}}